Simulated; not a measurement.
{"formula": "CuAlSe2", "space_group": "I-42d", "property": "point defect", "of": {"defect": "Si on Al's site"}, "method": {"name": "r²SCAN supercell at one k-point, searched from several starting structures in PBEsol, corrected for its size, and set against HSE06's band edges", "program": "VASP 6.6.1, with our DFT code for the band edges and the permittivity, and pydefect 0.10.1 for the correction", "known_error": "Twenty donors' levels were 0.15 eV from measured ones on average, but the seven deeper than 0.1 eV were 0.4 off and the worst 1.4; formation energies were 0.5 eV off for Schottky and Frenkel pairs, nearly all in halides, and a like calculation of neutral oxygen vacancies was 0.8 eV off."}, "notes": ["Charges from +1 to −3 were calculated, in a supercell of 48 atoms whose images lie 10.4 Å apart. There, at one k-point, VASP relaxed 16 defect structures with PBEsol, and then, with r²SCAN, the best at each charge that the defect held. A relaxation stops, often at its first step in the second functional, once it is predicted to gain under 4 meV more in the first or 8 meV in the second, and that gain is counted. One that runs out of steps may have up to 50 meV left. The size correction (after Kumagai and Oba) uses a static permittivity of 8.8 to 9.0 by axis.", "Only the nearest neighbours are listed, so longer bonds may be left out.", "The remaining notes are on the crystal's structure and ground state.", "r²SCAN puts Cu's and Ag's filled d levels too high, so such a compound's gap is typically 0.6 to 1.1 eV too narrow, and can close."], "caution": "Some of these results are doubtful; see the notes after them.", "structure": {"cell": {"a": 5.595, "c": 11.046}, "sites": [["Cu", "4a", 0, 0, 0], ["Al", "4b", 0, 0, 0.5], ["Se", "8d", 0.2526, 0.25, 0.125]], "relaxed_in": "r²SCAN", "starting_structure": "a measured one from the Crystallography Open Database"}, "values": {"host_band_gap_eV": 2.28, "stable_charges": [1, -1], "further_charges_may_be_stable": true, "transition_levels": [{"charges": "+1/-1", "above_valence_band_eV": 1.77, "below_conduction_band_eV": 0.51}], "formation_energy_with_fermi_level_at_valence_band_top_eV": {"+1": -0.26, "0": 1.57, "-1": 3.27, "-2": 6.33}, "formation_energy_with_fermi_level_in_mid_gap_eV": 0.88, "growth_for_these_energies": {"favours_the_defect": "most", "chemical_potentials_from_elements_at_0_K_eV": {"Si": -0.3, "Al": -1.73}, "in_equilibrium_with": ["solid Cu₄Si from our own calculations", "solid SiSe₂ from the Materials Project", "solid Cu₃SiSe₄ from OQMD"]}, "capture_of_a_carrier": {"charge_before": -1, "captures": "hole", "zero_phonon_line_eV": 1.7, "relaxation_energy_eV": 0.61, "mean_phonon_energy_meV": null, "huang_rhys_factor": null, "classical_barrier_to_nonradiative_capture_eV": null, "emission_peak_if_radiative_eV": 1.09, "emission_width_at_300_K_eV": 0.42}}, "ground_state": {"method": "r²SCAN", "program": "our DFT code", "energy_above_hull_meV_per_atom": 0, "magnetic_order": "none"}, "notes_on_the_results": {"notes": ["Aligned by the mean electrostatic potential, HSE06's valence-band top lies 0.70 eV below r²SCAN's, and its conduction-band bottom 0.07 eV above r²SCAN's, whose gap is 1.51 eV with the supercell's settings. Unless it is said below, a deep level stays put while those edges move, so its depth changes by that edge's shift.", "The level (+1/−1) takes more than one electron at once, but there the charge 0 lies 0.06 eV higher, so near that a negative U isn't shown.", "At a charge of +1, it has 4 Se at 2.33 Å, where Al had 4 Se at 2.40 Å. At a charge of −1, it has 3 Se at 2.45 to 2.51 Å, 2 Cu at 2.60 to 2.64 Å and 1 Al at 2.86 Å, where Al had 4 Se at 2.40 Å, and lies 1.7 Å off the site.", "At a charge of −1 the defect can capture a hole from the valence-band top, which frees 1.70 eV. The atoms then rearrange, by 9.9 amu^½ Å in mass-weighted distance, and give 0.61 eV to phonons, so the emission peaks at 1.09 eV. Of that relaxation, 0.05 eV is the correction for the cell's size, mostly for the ions' polarisation beyond it. The motion and its forces are only those within the cell. An atom moves by 1.5 Å or more, so that distance is too long if a like site lies nearer. By the forces that set off that motion, the phonons' mean energy is 14 meV, and so the Huang–Rhys factor is 44. That makes the band 0.22 eV wide at half its height in the cold, and 0.42 eV at 300 K. The two states' parabolas cross 0.49 eV up, which is the classical barrier to capture without light. Any error in HSE06's gap passes into these energies. This capture is at the level (0/−1), 1.70 eV above the valence-band top and 0.58 eV below the conduction-band bottom. That isn't among the levels above, since the state at a charge of 0 misses being stable by 0.06 eV where it comes nearest. In that state, with one unpaired electron and 68% of the atoms' spin on one Si and three Se, it has 4 Se at 2.46 Å, where Al had 4 Se at 2.40 Å. One pair of parabolas doesn't describe so long a move, so the phonons' energy, the Huang–Rhys factor and the barrier can't be trusted. In our tests in GaN, this method's emission peaks were 0.15 to 0.9 eV too low.", "These further numbers aren't settled. At a charge of 0 the search for a trapped electron found one that is bound by 0.69 eV, but only 21% of it lies on its leading atom. The distortion that traps the electron costs 0.44 eV, so that its light would peak at 1.16 eV.", "With the Fermi level at the valence-band top, the formation energy is 8.85 eV at a charge of −3. By these runs that charge is never stable, and in a larger cell the defect may not keep it.", "With the Fermi level less than 0.26 eV above the valence-band top its energy is below zero, so it would form until it had pushed the Fermi level back."]}, "run_times": {"this_property": ["Our DFT code, r²SCAN single point (8 atoms, 75 k-points): 9 s on 4 vCPUs (Intel Xeon).", "Our DFT code, HSE06 single point with band energies (8 atoms, 75 k-points, bands at 1 k-point): 74 s on 16 vCPUs (Intel Xeon).", "Our DFT code, r²SCAN single point with band energies (8 atoms, 147 k-points, bands at 4 k-points): 14 s on 4 vCPUs (Intel Xeon).", "Our DFT code, r²SCAN DFPT Γ-point phonons, permittivity and Born charges with their ground state (8 atoms, 5×5×5 k-mesh, 6×6×6 k-mesh for the field's response in a reduced basis): 4.8 min on 16 vCPUs (Intel Xeon).", "pydefect, finite-size charge corrections, 25 runs: 2 to 3 s each on 4 vCPUs (AMD EPYC), summing to 67 s.", "Its runs, timed or not, include those on the perfect crystal, and any on an element, but not those behind its hull of competing phases."]}}